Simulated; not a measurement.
{"formula": "YScAuIn", "space_group": "F-43m", "property": "plasma frequency and Fermi velocity", "method": {"name": "r²SCAN", "program": "The DFT code and BoltzTraP2 26.3.1", "known_error": "In our tests on 28 metals, its plasma frequencies missed the measured ones by 13% in the median and were mostly too high, most of all in the magnets Fe and FeSn, at 1.7 and 2.6 times the measured."}, "notes": ["BoltzTraP2 interpolated the bands from 195 irreducible k-points. The sums over the Fermi surface are at 300 K, without spin–orbit coupling. The plasma frequency is Drude's, unscreened. All electrons are taken to have one mean free path λ, which isn't calculated. Correlations that make electrons heavier are left out."], "structure": {"cell": {"a": 7.165}, "sites": [["Y", "4a", 0, 0, 0], ["Sc", "4b", 0.5, 0.5, 0.5], ["Au", "4c", 0.25, 0.25, 0.25], ["In", "4d", 0.75, 0.75, 0.75]], "relaxed_in": "r²SCAN", "starting_structure": "a calculated one from the Alexandria database"}, "values": {"plasma_frequency_eV": 3.99, "rms_fermi_velocity_1e5_m_per_s": 5.25, "resistivity_times_mean_free_path_1e-16_ohm_m2": 17.0}, "ground_state": {"method": "r²SCAN", "program": "dft", "energy_above_hull_meV_per_atom": 88, "magnetic_order": "none"}, "notes_on_the_results": {"notes": ["On their own k-mesh, these sums have 0.51 states per eV and atom at the Fermi level."]}, "run_times": {"this_property": ["r²SCAN single point with band energies, 5 runs (4 atoms, 8×8×8 k-mesh): from 9 s (bands at 35 k-points) to 15 s (bands at 320 k-points) on 4 vCPUs (Intel Xeon), summing to 64 s.", "BoltzTraP2, band interpolation and Boltzmann transport, 3 runs (4 atoms): from 9 s (4 bands, 84 irreducible k-points) to 10 s (5 bands, 195 irreducible k-points) on 4 vCPUs (AMD EPYC), summing to 29 s.", "Together these used 6.2 vCPU-minutes."]}}